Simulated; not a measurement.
{"formula": "Gd3FeAlS7", "space_group": "P6_3", "property": "dielectric response", "method": {"name": "r²SCAN finite displacements for the vibrations and the Born charges, by forces and Berry phases, and HSE06 perturbation theory for the electronic permittivity, at 0 K, in its magnetic order and averaged over that order's domains", "program": "dft", "known_error": "In our tests of this method on magnetic insulators in which HSE06 gave a value, most of them with a U, the electronic permittivity was typically 5% from the measured one (12 crystals, whose mean errors reached 10%), and the static one typically 7% (15, many measured at room temperature, whose mean errors reached 21%)."}, "notes": ["The indices and the reflectance, at normal incidence, hold well below the gap and above the vibrations, and the polarisability is by Clausius and Mossotti's relation. A single permittivity is a mean over directions, and the single index and the reflectance follow from the mean electronic permittivity. The principal indices are listed lowest first, and the birefringence is their spread.", "Tensors have x along a and y in the plane of a and b, and a Born tensor is that of the atom at its site's listed position, with a row for each direction of the field. An element's sites are numbered in the structure's order.", "The listed frequencies are harmonic, at Γ and transverse, with each degenerate set given once. Stability away from Γ wasn't calculated.", "The static permittivity is for a cell that keeps its shape, so it leaves out any part from a piezoelectric strain.", "The remaining notes are on the crystal's structure and ground state.", "r²SCAN can choose the wrong magnetic order, or give one to a crystal that really has none."], "caution": "Some of these results are doubtful; see the notes after them.", "structure": {"cell": {"a": 9.702, "c": 6.155}, "sites": [["Gd", "6c", 0.1531, 0.3773, 0], ["Fe", "2a", 0, 0, 0.3249], ["Al", "2b", "1/3", "2/3", 0.4238], ["S", "2b", "1/3", "2/3", 0.7859], ["S", "6c", 0.0924, 0.5706, 0.2719], ["S", "6c", 0.1, 0.2357, 0.5839]], "relaxed_in": "r²SCAN", "starting_structure": "a calculated one from the Open Quantum Materials Database"}, "values": {"static_permittivity": 16.1, "electronic_permittivity": 6.42, "ionic_permittivity": 9.71, "refractive_index": 2.53, "principal_refractive_indices": [2.529, 2.529, 2.547], "birefringence": 0.018, "reflectance_below_the_gap": 0.189, "electronic_polarisability_Å3_per_formula_unit": 38.6, "static_permittivity_tensor": [[16.2, 0, 0], [0, 16.2, 0], [0, 0, 16.1]], "electronic_permittivity_tensor": [[6.39, 0, 0], [0, 6.39, 0], [0, 0, 6.49]], "born_charges_e": [{"site": "Gd", "mean": 4.16, "tensor": [[3.45, -0.22, 0.17], [-0.12, 5.28, 0.64], [0.2, 0.01, 3.75]]}, {"site": "Fe", "mean": 1.9, "tensor": [[1.46, -0.01, 0], [0.01, 1.46, 0], [0, 0, 2.76]]}, {"site": "Al", "mean": 2.63, "tensor": [[2.42, 0.05, 0], [-0.05, 2.42, 0], [0, 0, 3.04]]}, {"site": "S1", "mean": -2.42, "tensor": [[-2.31, 0.01, 0], [-0.01, -2.31, 0], [0, 0, -2.65]]}, {"site": "S2", "mean": -2.38, "tensor": [[-2.55, 0.32, 0.24], [0.36, -2.54, -0.15], [0.38, -0.11, -2.05]]}, {"site": "S3", "mean": -2.48, "tensor": [[-2.44, -0.03, 0.11], [-0.13, -2.24, -0.47], [0.04, -0.2, -2.76]]}], "infrared_active_frequencies_cm-1": [48, 77, 89, 96, 121, 141, 155, 163, 178, 182, 199, 199, 223, 223, 240, 265, 267, 291, 292, 361, 438, 476], "permittivity_that_each_adds": [0.0, 0.03, 0.16, 0.15, 0.26, 2.43, 0.23, 0.61, 0.42, 1.72, 0.06, 2.13, 0.07, 0.21, 0.01, 0.61, 0.11, 0.09, 0.0, 0.02, 0.26, 0.15], "other_optical_frequencies_cm-1": [69, 71, 84, 89, 91, 115, 128, 149, 167, 179, 188, 203, 208, 230, 240, 243, 258, 262, 275, 281, 296, 363, 452, 481], "highest_polar_longitudinal_frequency_cm-1": 497}, "ground_state": {"method": "r²SCAN", "program": "dft", "energy_above_hull_meV_per_atom": 8, "magnetic_order": "ferrimagnetic", "kind_of_order_is_decided_in_this_method": false}, "notes_on_the_results": {"notes": ["Perturbation theory here doesn't take r²SCAN with spin, so the electronic permittivity is HSE06's, on the same structure. The field's k-mesh was a little too coarse. So HSE06's response is corrected by half of the change that PBEsol+U shows from that mesh to a converged one, since HSE06's electronic permittivity changed by about that share in our tests. Uncorrected, the mean electronic permittivity is 6.36.", "Of the 9.71 that the ions add to the mean permittivity, 2.43 comes from the vibration at 141 cm⁻¹ (kinetic energy 50% S, 27% Gd and 22% Al), 2.13 from that at 199 cm⁻¹ (71% S and 21% Fe) and 1.72 from that at 182 cm⁻¹ (66% S, 18% Fe and 14% Gd). The lowest vibration that adds 0.1 or more is at 89 cm⁻¹ (73% Gd and 20% Fe), and adds 0.16. The polar vibrations' mean frequency, weighted by what each adds and taken over inverse squares, is 167 cm⁻¹.", "The lowest optical vibration's kinetic energy is 88% Gd and 11% S, and the highest one's 62% Al and 38% S.", "Where the gap without exact exchange is narrow or closed, as it is here, HSE06's electronic permittivity can be far off.", "Whether it has a gap depends on its magnetic state, since it is a metal in at least one other that was tried.", "A comparison in PBEsol, with a U of 3.5 eV on Fe, on the crystal relaxed again, gave no result. One of its runs stopped before its end. That relaxation, and any run in PBEsol with phonons or Berry phases, count in this record's times, but not in its values.", "The remaining notes are on the crystal's structure and ground state.", "The magnetic order is undecided, since the lowest states are too close to rank with confidence.", "In its magnetic order, a distortion strains the crystal by up to 0.4% and shifts atoms by up to 0.03 Å, which is averaged out in the structure that is given.", "Without a U, the gap in r²SCAN of a compound with moments on an open d shell can be several times too narrow."]}, "run_times": {"this_property": ["r²SCAN finite-difference Γ-point phonons with their ground state (24 atoms, 60 k-points, spin-polarised): 1.8 h on 16 vCPUs (AMD EPYC).", "r²SCAN single point with Berry-phase polarisation, 145 runs (24 atoms, 96 k-points, spin-polarised): 71 s to 5.8 min each on 16 vCPUs, summing to 5.4 h.", "HSE06 single point (24 atoms, 24 k-points, spin-polarised): 4.2 min on 16 vCPUs (AMD EPYC).", "HSE06 DFPT permittivity and Born charges with their ground state, with its SCF unconverged (24 atoms, 24 k-points, spin-polarised): 2.4 min on 32 vCPUs (AMD EPYC).", "HSE06 DFPT permittivity and Born charges with their ground state (24 atoms, 24 k-points, spin-polarised): 5.3 h on 32 vCPUs (AMD EPYC).", "PBEsol+U single point, 4 runs (24 atoms, spin-polarised): from 22 s (24 k-points) to 93 s (96 k-points) on 16 vCPUs (AMD EPYC), summing to 3.2 min.", "PBEsol+U single point, 4 runs (24 atoms, 12 k-points, spin-polarised, light settings): 27 to 60 s each on 4 vCPUs, summing to 2.9 min.", "PBEsol+U search for the lowest filling of the orbitals, 3 runs (24 atoms, 8 k-points, spin-polarised, light settings): 63 s to 3.0 min each on 4 vCPUs, summing to 5.9 min.", "PBEsol+U single point with band energies, 6 runs (24 atoms, spin-polarised): from 46 s (80 k-points, bands at 15 k-points) to 2.0 min (96 k-points, bands at 119 k-points) on 16 vCPUs (AMD EPYC), summing to 8.4 min.", "PBEsol+U DFPT permittivity and Born charges with their ground state, with its SCF unconverged, 2 runs (24 atoms, spin-polarised): 5.3 min (60 k-points) and 7.0 min (24 k-points) on 16 vCPUs.", "PBEsol+U DFPT permittivity and Born charges with their ground state, 2 runs (24 atoms, spin-polarised): 59 min (24 k-points) and 2.8 h (60 k-points) on 16 vCPUs (Intel Xeon).", "PBEsol+U relaxation (24 atoms, 24 k-points, spin-polarised, 7 steps): 60 s on 16 vCPUs (AMD EPYC).", "PBEsol+U DFPT Γ-point phonons, permittivity and Born charges with their ground state, unfinished (24 atoms, 60 k-points, spin-polarised): 6.7 h on 16 vCPUs (Intel Xeon).", "Together these used 463 vCPU-hours."]}}